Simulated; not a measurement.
{"formula": "NpBr4", "space_group": "C2/m", "property": "Bader charges", "method": {"name": "r²SCAN+rVV10, with Bader's analysis of the density", "program": "our DFT code", "known_error": "In our tests on over 100 crystals, our DFT code's and VASP's mean charges of an element differed by 0.01 e in the median, and by about 0.3 e at most, in perchlorates, where our DFT code's match a calculation with all the electrons."}, "notes": ["Sites are numbered by element in the order of the structure's list, and are given only where an element's atoms differ by 0.05 e or more.", "A Bader charge is not an oxidation state: in a salt it's usually smaller, and in an alloy it also counts how the atoms share the space.", "Our own script averages the atoms' charges, and gives any maximum of the density on a bond between two like atoms of a non-metal or metalloid to those atoms.", "The values leave out spin–orbit coupling.", "The remaining notes are on the crystal's structure and ground state.", "A partly filled 5f shell has several states in r²SCAN, and a calculation can end in one that is up to 0.1 eV per atom above the lowest, with another gap and another ranking of the magnetic orders.", "The ground state's moments on neptunium are the spins alone, without the orbital moments that spin–orbit coupling brings. The real moments on neptunium, and their order, may be quite different, or they may vanish.", "r²SCAN puts the filled 5f levels of neptunium too high and the empty ones too low, so the real gap may be much wider than r²SCAN's, as it was by 1.5 to 2 eV in our tests of three dioxides.", "With spin–orbit coupling a gap in r²SCAN+rVV10 is usually too narrow, so it needn't be nearer the real one than the gap without.", "r²SCAN+rVV10 can choose the wrong magnetic order, or give one to a crystal that really has none."], "caution": "The crystal's structure or ground state is in some doubt; see the notes after the results.", "values": {"mean_charges_e": {"Np": 2.13, "Br": -0.53}, "charges_of_unlike_sites_e": {"Br1": -0.56, "Br2": -0.48, "Br3": -0.55}, "mean_basin_volumes_Å3": {"Np": 19.4, "Br": 36.8}}, "structure": {"cell": {"a": 11.186, "b": 8.754, "c": 6.936, "beta": 98.47}, "sites": [["Np", "4i", 0.1955, 0, 0.4464], ["Br", "4i", 0.0603, 0, 0.7574], ["Br", "4i", 0.3346, 0, 0.1696], ["Br", "8j", 0.1389, 0.3063, 0.3108]], "relaxed_in": "r²SCAN+rVV10", "starting_structure": "a calculated one, made by putting other elements into a structure from the Materials Project or the Crystallography Open Database and relaxing it with the learned potential PET-OMat"}, "ground_state": {"method": "r²SCAN+rVV10", "program": "our DFT code", "energy_above_hull_meV_per_atom": 10, "magnetic_order": "ferromagnetic", "kind_of_order_is_decided_in_this_method": false}, "notes_on_the_results": {"notes": ["The remaining notes are on the crystal's structure and ground state.", "The crystal lies 10 meV per atom above another structure of this formula, one built by analogy with a form of ThBr₄, in space group I4_1/a.", "The magnetic order is undecided, since the lowest states are too close to rank with confidence.", "The magnetic order is in doubt, since the runs that ranked the orders may have filled the orbitals differently."]}, "run_times": {"this_property": ["Our DFT code, r²SCAN+rVV10 single point with Bader charges (10 atoms, 135 k-points, spin-polarised): 47 s on 16 vCPUs (AMD EPYC)."]}}